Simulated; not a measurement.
{"formula": "YFeSi2", "space_group": "P2_1/m", "property": "magnetic ground state among collinear orders", "method": {"name": "r²SCAN", "program": "dft", "known_error": "On metals of V to Ni other than oxides and halides in our tests, it told rightly whether a magnet has a net moment or is an antiferromagnet in 82 of 96, made strong magnets' net moments 14% too large on average, and gave moments to 13 of 22 that have no magnetic order. Its competing phases and elements may have used one too. Put on one zero, their energies agreed within 0.13 meV per atom in nine of ten, but about one magnetic run in fifty ended in another state."}, "notes": ["The moments are spins alone, and a site's is that within a sphere whose radius is about 0.4 of its atom's shortest bond.", "Plain r²SCAN's moments in the antiferromagnetic metals that we tested were about right where the measured ones are large, but 1 to 2 μB too high where those are about 2 μB or less. Plain r²SCAN also gives moments, small or large, to many metals that have no magnetic order."], "caution": "Some of these results are doubtful; see the notes after them.", "structure": {"cell": {"a": 4.259, "b": 3.958, "c": 7.946, "beta": 103.48}, "sites": [["Y", "2e", 0.1058, 0.25, 0.2076], ["Fe", "2e", 0.3848, 0.25, 0.6109], ["Si", "2e", 0.4558, 0.25, 0.9024], ["Si", "2e", 0.8274, 0.25, 0.505]], "relaxed_in": "r²SCAN", "starting_structure": "a calculated one, made by putting other elements into a structure from the Materials Project or the Crystallography Open Database and relaxing it with the learned potential PET-OMat"}, "values": {"magnetic_order": "antiferromagnetic", "kind_of_order_is_decided_in_this_method": true, "net_moment_μB_per_formula_unit": 0.0, "site_moments_μB": {"Fe": [0.84, -0.84, 0.81, -0.81]}, "list_of_orders": [{"order": "the ground state's order (spins opposed in half of the Fe–Fe pairs at 2.94 Å, half at 3.87 Å and half at 4.25 Å)", "energy_meV_per_magnetic_atom": -3.2}, {"order": "spins opposed in half of the Fe–Fe pairs at 2.94 Å, half at 3.87 Å and all at 4.25 Å (0.6 μB on Fe)", "energy_meV_per_magnetic_atom": -2.5}, {"order": "spins opposed in half of the Fe–Fe pairs at 2.94 Å, half at 3.87 Å and none at 4.25 Å (0.6 μB on Fe)", "energy_meV_per_magnetic_atom": -1.8}, {"order": "spins opposed in all of the Fe–Fe pairs at 2.94 Å, all at 3.87 Å and none at 4.25 Å (0.5 μB on Fe)", "energy_meV_per_magnetic_atom": -1.5}, {"order": "no moments", "energy_meV_per_magnetic_atom": 0}]}, "ground_state": {"method": "r²SCAN", "program": "dft", "energy_above_hull_meV_per_atom": 0}, "notes_on_the_results": {"notes": ["By their coarse meshes of k-points, the list's energies can be several meV off.", "Learned potentials relaxed some other structures of this formula and put them higher, and DFT didn't calculate them, so one may still be lower.", "Spins are opposed in half of the Fe–Fe pairs at 2.97 Å and in half at 3.88 Å. DFT often gives a metal weak moments that the real one lacks, so this one's may not be real.", "This is the lowest state found from 18 collinear starts. The list's distances and energies, per Fe, are from rougher runs with fewer k-points, on the structure relaxed from parallel spins. With the two compared states relaxed and with the full k-points, this state lies 4.6 meV per Fe below the state without moments. The list leaves out further states, from 0.0 up.", "In its magnetic order, a distortion shifts atoms by up to 0.01 Å, which is averaged out in the structure that is given."]}}